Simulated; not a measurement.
{"material": "amorphous SiO₂/largely crystalline HfO₂ with an oxide layer of 50% La and 50% Nb", "family": "dipole layers between amorphous silica and largely crystalline hafnia", "design": {"dopant": "La", "codopant": "Nb", "share": 50}, "added_cations_1e14_per_cm2": {"La": 3.63, "Nb": 3.63}, "method": "Learned potentials made this structure. NEP89 quenched the two films, and PET-MAD relaxed them, and then, with every mass set to 25 u, melted the middle of the stack at 5000 K, held it at 3200 K for 4.5 ps, cooled it to 1400 K in 9 ps and then to 100 K, and relaxed it. r²SCAN at 500 eV (PAW, Γ point, dipole correction) then relaxed it for up to 12 steps, towards 0.12 eV/Å. Atoms tagged 0 stayed where the potentials put them, and those tagged 2 moved as one body. The undoped stacks' and crystalline oxides' values were calculated beforehand in the DFT code, with the same PAW files. A threshold shift is the vacuum step of a blank, which is the same stack with a layer of HfO₂, less this stack's.", "check_against_measurements": "This method missed its check: for six elements, differences between mean shifts were 0.32 V off, where 0.25 was allowed and predicting no change gives 0.44. That supports a large change's direction, and not its size. The other quantities are unchecked. No measured shift was compared for Nb.", "limits": "There is no silicon channel, gate metal or fixed charge, and the layer was put at the interface by hand. The potentials have no explicit long-range electrostatics. PET-MAD's energies favour large dipoles more than r²SCAN's do, so it probably exaggerates differences between layers. The slab's free faces can set its gap. The melt's height is fixed by an assumed volume for each oxide, which the added thickness mostly repeats.", "note": "This is one small glass. Its step scatters from glass to glass by 0.6 to 1.2 V, depending on the layer, so only the mean of many is a prediction. A state's shares are as the DFT code divides it among the atoms, and another division would give other shares.", "zero_of_the_shifts": "The blank only adds HfO₂ to HfO₂, which should shift nothing, yet its vacuum step lies 0.26 ± 0.05 V from that of the stack with no layer, for an unknown cause. So the zero of these shifts is unsure by about that much, and those from the blank were mostly more negative than the measured ones.", "threshold_shift_of_all_cells_V": {"mean": -0.347, "standard_error": 0.067, "cells": 127, "mean_from_the_stack_with_no_layer": -0.077}, "r2SCAN": {"vacuum_step_hafnia_less_silica_eV": -1.099, "slab_gap_eV": 3.154, "highest_filled_state_shares": {"O": 0.95, "Si": 0.0, "Hf": 0.05, "Nb": 0.0, "La": 0.0}, "lowest_empty_state_shares": {"O": 0.34, "Si": 0.02, "Hf": 0.06, "Nb": 0.58, "La": 0.0}, "threshold_shift_V": -0.546, "largest_force_left_eV_per_angstrom": 0.082, "dopants": {"La": {"effective_coordination_number": 5.11, "oxygen_bond_angstrom": 2.409, "share_of_its_oxygens_on_Si": 0.25, "share_of_its_oxygens_on_Hf": 0.62}, "Nb": {"effective_coordination_number": 4.64, "oxygen_bond_angstrom": 1.93, "share_of_its_oxygens_on_Si": 0.25, "share_of_its_oxygens_on_Hf": 0.6}}, "Si_O_Si_bridges": 43, "oxygens_on_one_Si": 10, "O_O_bonds": 0}, "structure_from_the_learned_potentials": {"cell_angstrom": [10.5, 10.5, 30.0], "elements": "O O O O O O Si Si Si O O O Si O Si Si Si Si O O O O O Si O O O Si O O Si O O O Si O O O Si O O Si O O O O O Si Si O Si O O O O O Si O O Si O Si O Si Si Si O O Si O O O O Hf Hf O Hf Hf O O Hf O O O Hf O O O O O O O Hf O Hf O O O O O Hf Hf O O O Hf Hf Hf O Hf O Hf O O O Hf O Hf O O O O O Hf O O O O O Hf O O Hf O Hf O O O Hf O O Hf Hf O Nb La Nb La O Nb O O O O O Nb La La O O O O O O O O O O", "tags": "110011000000110100011000011101011011011011000001000010111000010101010111122221121222212121222121212221222112111121121212212111122212111111112212111111111111111111111111", "positions_angstrom": [[7.652, 6.7, 12.416], [3.669, 5.205, 10.808], [2.245, 6.961, 6.25], [9.739, 0.756, 5.463], [10.47, 1.589, 10.892], [6.301, 10.196, 10.824], [4.377, 3.445, 7.031], [8.325, 4.834, 6.811], [2.793, 5.748, 7.178], [3.972, 4.904, 6.399], [1.731, 2.239, 9.101], [9.006, 8.667, 5.791], [3.422, 0.324, 11.73], [2.869, 9.359, 12.332], [6.05, 4.673, 9.039], [7.415, 0.302, 11.806], [5.438, 9.182, 6.867], [8.047, 7.608, 6.588], [8.058, 1.578, 7.234], [1.404, 3.971, 11.197], [3.997, 7.809, 10.653], [2.16, 9.079, 8.0], [0.265, 2.458, 7.04], [9.608, 6.411, 8.822], [4.755, 3.789, 8.591], [6.7, 3.942, 10.325], [2.107, 6.671, 12.176], [10.311, 10.49, 11.256], [3.973, 8.956, 6.192], [8.757, 4.28, 11.889], [6.451, 1.424, 7.111], [7.61, 1.881, 11.591], [9.621, 9.012, 16.008], [10.213, 9.863, 7.67], [8.965, 5.899, 11.968], [10.016, 6.159, 13.262], [1.187, 9.284, 5.593], [5.702, 6.172, 9.497], [7.104, 3.708, 14.659], [9.506, 5.06, 7.924], [9.476, 6.252, 10.441], [2.475, 5.03, 11.896], [5.422, 9.258, 8.51], [1.712, 4.614, 7.65], [3.032, 2.526, 6.917], [6.487, 8.022, 6.461], [5.645, 2.652, 6.399], [4.161, 6.433, 9.85], [9.346, 2.083, 6.374], [3.34, 6.514, 8.49], [2.411, 8.58, 6.464], [6.914, 4.845, 7.658], [6.992, 0.041, 13.378], [8.411, 7.38, 8.197], [0.559, 9.569, 10.119], [8.751, 10.08, 11.29], [1.367, 2.396, 10.692], [0.404, 7.352, 8.593], [8.251, 6.157, 5.874], [1.647, 2.975, 7.672], [6.047, 0.08, 6.308], [3.374, 7.787, 12.139], [5.942, 1.275, 8.644], [7.387, 3.458, 11.705], [10.173, 9.781, 6.049], [5.402, 0.005, 9.53], [8.738, 3.546, 5.89], [3.94, 0.227, 10.202], [0.667, 8.96, 8.614], [6.542, 3.67, 13.111], [0.319, 10.15, 12.734], [4.557, 0.805, 12.793], [1.561, 9.913, 16.142], [2.07, 4.474, 23.005], [9.067, 4.468, 23.011], [0.318, 0.332, 22.713], [0.324, 7.057, 24.106], [4.127, 2.094, 17.313], [5.171, 7.106, 20.503], [7.321, 5.583, 22.726], [5.302, 5.194, 17.201], [7.321, 0.334, 22.72], [5.573, 5.913, 24.537], [0.303, 3.054, 22.522], [3.82, 1.804, 24.106], [6.81, 8.137, 16.41], [2.068, 0.664, 24.523], [6.279, 4.921, 15.396], [5.567, 3.102, 24.49], [4.471, 6.944, 16.582], [2.078, 8.357, 24.469], [3.837, 8.306, 22.518], [0.315, 1.805, 24.105], [5.765, 9.108, 18.762], [3.828, 7.059, 24.105], [3.322, 8.807, 18.169], [9.074, 8.354, 24.483], [3.598, 1.514, 19.05], [2.074, 5.917, 24.529], [2.062, 3.104, 24.472], [5.574, 9.719, 23.001], [7.08, 6.366, 20.518], [9.07, 0.659, 24.531], [3.823, 0.334, 22.711], [5.578, 8.355, 24.481], [7.158, 3.546, 19.593], [7.301, 9.915, 19.903], [5.573, 4.468, 23.014], [8.388, 4.752, 20.609], [4.022, 8.772, 20.112], [5.792, 3.136, 17.877], [3.693, 5.575, 20.462], [5.565, 0.659, 24.529], [5.556, 9.879, 20.972], [8.233, 10.071, 17.975], [7.318, 1.805, 24.113], [7.162, 1.426, 19.424], [9.069, 9.718, 23.004], [6.842, 2.186, 15.309], [9.076, 5.912, 24.535], [3.828, 3.055, 22.525], [7.98, 7.793, 19.45], [3.825, 5.581, 22.721], [8.496, 7.919, 17.384], [0.072, 8.216, 18.331], [5.634, 4.546, 20.822], [8.467, 3.169, 17.97], [9.061, 3.102, 24.489], [7.316, 3.052, 22.528], [2.072, 9.723, 22.998], [1.907, 2.42, 16.913], [0.32, 5.58, 22.72], [0.449, 8.968, 20.211], [2.257, 4.323, 20.927], [7.58, 1.472, 17.337], [5.555, 0.591, 16.803], [9.176, 9.705, 20.835], [3.74, 5.209, 18.546], [2.619, 3.32, 14.918], [0.435, 2.899, 19.247], [0.318, 8.305, 22.52], [7.326, 7.059, 24.112], [4.98, 8.92, 16.984], [7.327, 8.303, 22.523], [5.449, 0.663, 14.47], [2.103, 6.741, 17.599], [0.125, 10.166, 17.199], [2.069, 1.94, 20.588], [4.955, 9.476, 14.918], [10.16, 5.375, 15.113], [0.616, 0.097, 19.02], [9.714, 1.346, 16.743], [2.369, 1.554, 11.687], [8.915, 6.399, 16.144], [3.811, 4.045, 16.282], [0.169, 3.074, 17.515], [0.776, 8.607, 14.174], [6.368, 7.175, 14.189], [2.957, 4.342, 13.272], [0.295, 4.905, 17.233], [3.857, 1.687, 15.132], [1.132, 6.604, 15.389], [2.474, 7.199, 20.079], [2.209, 9.76, 20.867], [8.649, 4.101, 14.772], [0.689, 3.744, 14.947], [4.371, 7.349, 13.283], [6.736, 5.471, 18.661]]}, "structure_after_r2SCAN": {"cell_angstrom": [10.5, 10.5, 30.0], "elements": "O O O O O O Si Si Si O O O Si O Si Si Si Si O O O O O Si O O O Si O O Si O O O Si O O O Si O O Si O O O O O Si Si O Si O O O O O Si O O Si O Si O Si Si Si O O Si O O O O Hf Hf O Hf Hf O O Hf O O O Hf O O O O O O O Hf O Hf O O O O O Hf Hf O O O Hf Hf Hf O Hf O Hf O O O Hf O Hf O O O O O Hf O O O O O Hf O O Hf O Hf O O O Hf O O Hf Hf O Nb La Nb La O Nb O O O O O Nb La La O O O O O O O O O O", "tags": "110011000000110100011000011101011011011011000001000010111000010101010111122221121222212121222121212221222112111121121212212111122212111111112212111111111111111111111111", "positions_angstrom": [[7.59, 6.532, 12.303], [3.663, 5.236, 10.796], [2.245, 6.961, 6.25], [9.739, 0.756, 5.463], [10.432, 1.621, 10.82], [6.272, 10.137, 10.78], [4.377, 3.445, 7.031], [8.325, 4.834, 6.811], [2.793, 5.748, 7.178], [3.972, 4.904, 6.399], [1.731, 2.239, 9.101], [9.006, 8.667, 5.791], [3.381, 0.364, 11.647], [2.797, 9.404, 12.211], [6.05, 4.673, 9.039], [7.434, 0.246, 11.698], [5.438, 9.182, 6.867], [8.047, 7.608, 6.588], [8.058, 1.578, 7.234], [1.35, 4.021, 11.11], [4.005, 7.852, 10.585], [2.16, 9.079, 8.0], [0.265, 2.458, 7.04], [9.608, 6.411, 8.822], [4.755, 3.789, 8.591], [6.745, 3.908, 10.251], [1.996, 6.736, 11.99], [10.298, 10.528, 11.195], [3.973, 8.956, 6.192], [8.821, 4.18, 11.776], [6.451, 1.424, 7.111], [7.654, 1.806, 11.417], [9.572, 8.933, 15.72], [10.213, 9.863, 7.67], [8.95, 5.803, 11.897], [10.004, 6.118, 13.139], [1.187, 9.284, 5.593], [5.716, 6.168, 9.513], [7.116, 3.64, 14.482], [9.506, 5.06, 7.924], [9.49, 6.239, 10.418], [2.407, 5.09, 11.812], [5.422, 9.258, 8.51], [1.712, 4.614, 7.65], [3.032, 2.526, 6.917], [6.487, 8.022, 6.461], [5.645, 2.652, 6.399], [4.176, 6.447, 9.834], [9.346, 2.083, 6.374], [3.34, 6.514, 8.49], [2.411, 8.58, 6.464], [6.914, 4.845, 7.658], [7.04, 0.02, 13.27], [8.411, 7.38, 8.197], [0.597, 9.591, 10.108], [8.763, 10.014, 11.176], [1.327, 2.435, 10.666], [0.404, 7.352, 8.593], [8.251, 6.157, 5.874], [1.647, 2.975, 7.672], [6.047, 0.08, 6.308], [3.282, 7.834, 12.019], [5.942, 1.275, 8.644], [7.446, 3.373, 11.586], [10.173, 9.781, 6.049], [5.375, 0.011, 9.507], [8.738, 3.546, 5.89], [3.898, 0.272, 10.121], [0.667, 8.96, 8.614], [6.555, 3.573, 12.946], [0.283, 10.265, 12.688], [4.584, 0.8, 12.638], [1.538, 9.782, 15.811], [2.046, 4.428, 22.668], [9.043, 4.422, 22.674], [0.294, 0.286, 22.376], [0.299, 7.011, 23.769], [4.134, 2.004, 17.086], [5.159, 7.06, 20.203], [7.297, 5.537, 22.389], [5.278, 5.108, 16.968], [7.297, 0.288, 22.383], [5.548, 5.868, 24.2], [0.278, 3.008, 22.185], [3.795, 1.758, 23.769], [6.815, 8.049, 16.115], [2.044, 0.618, 24.186], [6.266, 4.837, 15.187], [5.543, 3.056, 24.153], [4.49, 6.863, 16.297], [2.054, 8.311, 24.132], [3.813, 8.26, 22.181], [0.29, 1.76, 23.768], [5.792, 9.007, 18.48], [3.804, 7.013, 23.768], [3.322, 8.762, 17.858], [9.05, 8.308, 24.146], [3.619, 1.379, 18.805], [2.05, 5.871, 24.192], [2.038, 3.058, 24.135], [5.55, 9.673, 22.664], [7.058, 6.318, 20.218], [9.046, 0.613, 24.194], [3.799, 0.288, 22.374], [5.554, 8.31, 24.144], [7.171, 3.482, 19.334], [7.293, 9.872, 19.627], [5.549, 4.422, 22.677], [8.4, 4.706, 20.327], [4.011, 8.734, 19.801], [5.762, 3.082, 17.66], [3.668, 5.537, 20.159], [5.541, 0.613, 24.192], [5.522, 9.863, 20.646], [8.223, 10.002, 17.698], [7.293, 1.759, 23.776], [7.182, 1.371, 19.151], [9.045, 9.672, 22.667], [6.845, 2.137, 15.136], [9.052, 5.866, 24.198], [3.803, 3.009, 22.188], [7.999, 7.738, 19.193], [3.801, 5.535, 22.384], [8.467, 7.855, 17.139], [0.057, 8.151, 18.02], [5.617, 4.501, 20.508], [8.474, 3.112, 17.693], [9.037, 3.056, 24.152], [7.291, 3.006, 22.191], [2.047, 9.677, 22.661], [1.913, 2.309, 16.699], [0.296, 5.534, 22.383], [0.428, 8.911, 19.885], [2.232, 4.278, 20.601], [7.619, 1.403, 17.079], [5.57, 0.509, 16.552], [9.168, 9.672, 20.523], [3.702, 5.152, 18.255], [2.578, 3.192, 14.725], [0.396, 2.806, 18.964], [0.293, 8.259, 22.183], [7.302, 7.013, 23.775], [4.997, 8.842, 16.72], [7.303, 8.257, 22.186], [5.465, 0.603, 14.316], [2.116, 6.711, 17.299], [0.12, 10.078, 16.873], [2.046, 1.868, 20.291], [4.959, 9.4, 14.674], [10.156, 5.285, 14.987], [0.608, 0.021, 18.691], [9.707, 1.276, 16.452], [2.341, 1.611, 11.67], [8.906, 6.292, 15.989], [3.799, 3.944, 16.029], [0.152, 2.998, 17.234], [0.648, 8.477, 13.88], [6.224, 7.045, 14.006], [2.851, 4.413, 13.197], [0.299, 4.85, 17.024], [3.837, 1.582, 14.936], [1.125, 6.534, 15.157], [2.467, 7.155, 19.774], [2.187, 9.707, 20.543], [8.656, 4.028, 14.592], [0.641, 3.619, 14.843], [4.188, 7.327, 13.196], [6.744, 5.422, 18.374]]}, "run_times": ["melt and quench of 2 cells with the learned potential PET-MAD, 64 runs (168 atoms): 2,417 to 5,120 s each on 4 vCPUs (AMD EPYC, Intel Xeon).", "r²SCAN relaxation, 127 runs (168 atoms): 125 to 1,059 s each on 16 vCPUs (AMD EPYC, Intel Xeon).", "HSE06 single point, 4 runs (168 atoms): 414 to 1,059 s each on 16 vCPUs (AMD EPYC, Intel Xeon)."]}